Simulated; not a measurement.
{"formula": "Fe5Al8", "space_group": "I-43m", "property": "lattice thermal conductivity", "of": {"temperature_K": 600}, "method": {"name": "the phonons' Boltzmann equation with three-phonon, four-phonon and isotope scattering but none by electrons or spins, and wave-like tunnelling between branches, on forces from r²SCAN", "program": "The DFT code, phono3py 4.13 and FourPhonon 1.3, with our own scripts for the force constants", "known_error": "In our test on six metals, against the lattice's part in published calculations that have the electrons' scattering, three came within 15% and three were about 2 to 4 times too high, and four carbides and nitrides that we checked for their high values were 4 to 9 times too high."}, "notes": ["The conductivity is a mean over directions, for the perfect lattice as it is at 0 K, whether or not that survives to this temperature.", "The force constants were fitted to the forces in 24 randomly displaced supercells, without the long-range forces of Born charges, which need a gap.", "The forces are those of the antiferromagnetic state that was calculated, at 0 K. Heat that the spins carry is left out, and so is their scattering of phonons. That scattering would lower the lattice's part, above all where the spins are disordered.", "In r²SCAN the crystal has no gap, or one of under 0.1 eV. Heat that electrons carry, which is most of a good metal's, is left out, and so is their scattering of phonons. In our test, InAs, InSb and black phosphorus, whose calculated gaps are under 0.1 eV, came within 13% of their measured conductivities. Cu, TiC and θ-TaN came within 15% of the lattice's part in published calculations that have that scattering, but W was 4 times as high. Al was about 2 to 3.5 times as high as published even without it. TiN, HfN, TaC and NbC, which were checked for their high values, were 4 to 9 times as high as published lattice parts.", "The strongest bonds set the cubic forces' share, which says little of a loosely held atom.", "The carriers' medians are weighted by the heat that each mode carries, and that of the free path needn't be the product of the other two. These medians follow whichever modes still carry the heat, so more scattering can raise them.", "Branches are counted from the lowest at each wavevector.", "The phonons' mesh has 343 wavevectors, and a listed mode's share of the heat is that of all its equivalent wavevectors together. The modes nearest Γ also stand for the longer waves that the mesh misses, so their shares, and those of the lowest frequencies, depend on the mesh.", "Tunnelling between branches is in the conductivity, and is left out of the shares of the heat and of the medians. Tunnelling isn't calculated again for any figure in grains, with one isotope or without four-phonon scattering.", "The grains' walls are taken to scatter every phonon.", "The heat capacity and the diffusivity too are the vibrations' alone.", "The supercells' electrons are smeared by 0.2 eV, which weakens any anomaly that comes from the Fermi surface.", "Wavevectors q are in the reciprocal axes of the conventional cell.", "The remaining notes are on the crystal's structure and ground state.", "r²SCAN puts the magnetic metals Cr, Fe and Co too low in energy beside many of their compounds, so one that has been made can seem unstable, most of all where that element is among its competing phases.", "r²SCAN can give a metal moments that are too large, or that the real one lacks, and can choose the wrong order."], "caution": "Some of these results are doubtful; see the notes after them.", "structure": {"cell": {"a": 8.81}, "sites": [["Fe", "8c", 0.1688, 0.1688, 0.1688], ["Fe", "12e", 0.3593, 0, 0], ["Al", "8c", 0.3944, 0.3944, 0.3944], ["Al", "24g", 0.1893, 0.1893, 0.4621]], "relaxed_in": "r²SCAN", "starting_structure": "a calculated one from the Materials Project"}, "values": {"conductivity_W_per_m_K": 1.5, "isotopically_pure_conductivity_W_per_m_K": 1.5, "conductivity_in_100_nm_grains_W_per_m_K": 1.4, "lattice_thermal_diffusivity_mm2_per_s": 0.48, "isochoric_heat_capacity_MJ_per_m3_K": 3.04, "heat_carriers": {"median_free_path_nm": 1.3, "median_speed_km_per_s": 2.8, "median_lifetime_ps": 0.58, "percent_of_heat_capacity_that_carries_half_the_heat": 1.4}, "frequency_below_which_heat_is_carried_cm-1": {"50%": 81, "90%": 326}, "percent_of_heat_by_frequency_cm-1": {"0 to 50": 34, "50 to 100": 24, "100 to 150": 10, "150 to 200": 6, "200 to 250": 5, "250 to 300": 5, "300 to 350": 8, "350 to 400": 6, "over 400": 1}, "percent_of_heat_by_branch": {"1": 6, "2": 25, "3": 7, "4": 12, "5": 6, "6": 2, "7 to 78": 42}, "modes_that_carry_the_most_heat": [{"branch": 2, "at": "q = (1/7, 1/7, 0)", "equivalent_wavevectors": 12, "frequency_cm-1": 29, "speed_km_per_s": 3.8, "lifetime_ps": 9.6, "percent_of_heat": 17.7}, {"branch": 4, "at": "q = (1/7, 1/7, 0)", "equivalent_wavevectors": 12, "frequency_cm-1": 47, "speed_km_per_s": 5.5, "lifetime_ps": 2.0, "percent_of_heat": 7.9}, {"branch": 5, "at": "q = (2/7, 0, 0)", "equivalent_wavevectors": 6, "frequency_cm-1": 73, "speed_km_per_s": 6.3, "lifetime_ps": 1.4, "percent_of_heat": 3.2}, {"branch": 2, "at": "q = (2/7, 1/7, 1/7)", "equivalent_wavevectors": 24, "frequency_cm-1": 45, "speed_km_per_s": 3.1, "lifetime_ps": 1.6, "percent_of_heat": 3.0}, {"branch": 7, "at": "q = (3/7, 1/7, 0)", "equivalent_wavevectors": 24, "frequency_cm-1": 113, "speed_km_per_s": 4.6, "lifetime_ps": 0.68, "percent_of_heat": 2.5}, {"branch": 1, "at": "q = (2/7, 1/7, 1/7)", "equivalent_wavevectors": 24, "frequency_cm-1": 42, "speed_km_per_s": 2.9, "lifetime_ps": 1.3, "percent_of_heat": 2.0}, {"branch": 3, "at": "q = (3/7, 2/7, 1/7)", "equivalent_wavevectors": 48, "frequency_cm-1": 69, "speed_km_per_s": 2.8, "lifetime_ps": 0.71, "percent_of_heat": 1.8}, {"branch": 3, "at": "q = (2/7, 2/7, 0)", "equivalent_wavevectors": 12, "frequency_cm-1": 56, "speed_km_per_s": 3.1, "lifetime_ps": 1.9, "percent_of_heat": 1.6}], "heat_capacity_weighted_anharmonic_linewidth_percent_of_frequency": 6.6, "cubic_forces_at_classical_thermal_displacements_percent_of_harmonic": 21, "four_phonon_percent_of_heat_carrying_phonons_scattering": 14, "tunnelling_percent_of_conductivity": 60}, "ground_state": {"method": "r²SCAN", "program": "dft", "energy_above_hull_meV_per_atom": 44, "magnetic_order": "antiferromagnetic"}, "notes_on_the_results": {"notes": ["The conductivity would be 8% higher without four-phonon scattering, and unchanged in the relaxation-time approximation.", "Our own correction for the longest sound waves, which phono3py's mesh samples poorly, gives 5% of the conductivity.", "At 600 K its phonons are strongly damped. Heat then also shifts their frequencies, which is left out, and can change the value by a third or more.", "A separate calculation of its harmonic spectrum, by frozen waves, found no imaginary mode at its own wavevectors."]}, "run_times": {"this_property": ["Drawing of randomly displaced supercells: 3 s on 4 vCPUs (AMD EPYC).", "r²SCAN single point, 22 runs (spin-polarised): from 2.5 min (208 atoms, 2×2×2 k-mesh) to 6.1 min (208 atoms, 12 k-points) on 16 vCPUs (AMD EPYC), summing to 91 min.", "r²SCAN single point, 6 runs (260 atoms, spin-polarised): from 4.7 min (12 k-points) to 7.4 min (18 k-points) on 32 vCPUs (AMD EPYC), summing to 35 min.", "phono3py and FourPhonon, phonon Boltzmann transport with three-phonon scattering and randomly sampled four-phonon processes, after a fit of force constants to given forces (26 atoms, 343 three-phonon q-points): 3.8 min on 16 vCPUs (AMD EPYC).", "Together these used 44 vCPU-hours."]}}